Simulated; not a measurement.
{"formula": "W", "space_group": "Im-3m", "property": "the elastic constants, and the bulk, shear and Young's moduli", "method": {"name": "small strains, starting from the crystal as relaxed in revPBE", "program": "our DFT code", "run_in": "revPBE", "as_run": ["Our DFT code strained the relaxed crystal, in revPBE."], "in_general": "The cell is strained slightly along each independent direction, its atoms are relaxed, and the elastic constants are read from the stresses, in the ground state's own method and magnetic order. The moduli are Hill's means for a dense polycrystal at 0 K. They say how a perfect crystal gives at first, and nothing of when it yields or breaks. Our DFT code, VASP or ABINIT gives the forces and stresses, and our own scripts fit the constants to them. Outside our DFT code they also relax the atoms, and they correct VASP's stress for its cutoff."}, "notes": ["Our DFT code strained the relaxed crystal, in revPBE."], "values": {"bulk_modulus_in_GPa": 298, "shear_modulus_in_GPa": 148, "Young's_modulus_in_GPa": 382}, "structure": {"cell": {"a": 3.193}, "sites": [["W", "2a", 0, 0, 0]], "relaxed_in": "revPBE", "starting_structure": "a measured one from the Crystallography Open Database"}, "notes_on_the_results": {"notes": ["Elastic constants in GPa (atoms relaxed under strains of about 2%): C₁₁ = 510, C₁₂ = 192, C₄₄ = 142.", "A polycrystal, by Hill's mean: bulk modulus 298 GPa, shear modulus 148 GPa, Young's modulus 382 GPa, Poisson's ratio 0.29."]}, "run_times": {"this_calculation": ["Our DFT code, revPBE relaxation in a fixed cell for the elastic constants, 2 runs (1 atom, 29×29×29 k-mesh, 1 step): 6 s each on 4 vCPUs (AMD EPYC)."]}}